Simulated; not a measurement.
{"formula": "LuN", "space_group": "Fm-3m", "property": "band gap under pressure", "method": {"name": "r²SCAN, from cells of slightly less and more volume with the shape and atoms relaxed, at 0 K", "program": "dft", "known_error": "In our tests of r²SCAN on nine mostly stiff crystals without moments, the gap's dE/d ln V was on average 1.0 eV from the measured one and its dE/dP 7 meV per GPa, though a soft crystal's error per GPa can be many times that."}, "caution": "The crystal's structure or ground state is in some doubt; see the notes after the results.", "values": {"gap_slope_with_pressure_meV_per_GPa": -21.2, "gap_slope_with_log_volume_eV": 3.95, "least_direct_gap_slope_with_log_volume_eV": 4.17, "hydrostatic_bulk_modulus_GPa": 186}, "structure": {"cell": {"a": 4.737}, "sites": [["Lu", "4a", 0, 0, 0], ["N", "4b", 0.5, 0.5, 0.5]], "relaxed_in": "r²SCAN", "starting_structure": "a measured one from the Crystallography Open Database"}, "ground_state": {"method": "r²SCAN", "program": "dft", "energy_above_hull_meV_per_atom": 0, "band_gap_eV": 0.2, "magnetic_order": "none"}, "notes_on_the_results": {"notes": ["With 1% less and more volume (steps of 0.01 in ln V), and the shape and atoms relaxed, the pressure changes by +1.90 and −1.82 GPa, which is a bulk modulus of 186 GPa.", "The r²SCAN gap changes by −40 meV when squeezed and by +39 meV when stretched, so dE/d ln V is 3.95 eV and dE/dP is −21.2 meV per GPa.", "The least direct gap changes by −42 meV when squeezed and by +41 meV when stretched, so its dE/d ln V is 4.17 eV and its dE/dP is −22.4 meV per GPa.", "The remaining notes are on the crystal's structure and ground state.", "In r²SCAN, a gap as narrow as this crystal's is often half the real one, or less."]}, "run_times": {"this_property": ["r²SCAN relaxation in a fixed cell, 3 runs (2 atoms, 11×11×11 k-mesh, 1 step): 5 s each on 4 vCPUs (AMD EPYC), summing to 15 s.", "r²SCAN single point with band energies, 2 runs (2 atoms, 9×9×9 k-mesh, bands at 146 k-points): 5 s each on 4 vCPUs (AMD EPYC).", "Together these used 1.7 vCPU-minutes."]}}